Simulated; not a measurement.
{"formula": "PdTiO4", "space_group": "I4_1md", "property": "point defect", "of": {"defect": "Nb on Ti's site"}, "method": {"name": "HSE06 supercell at one k-point, with the atoms held where r²SCAN left them after a search in PBEsol, and corrected for its size", "program": "VASP 6.6.1, with our DFT code for the band gap and the permittivities, and pydefect 0.10.1 for the correction"}, "notes": ["Charges from +1 to −1 were calculated, in a supercell of 96 atoms whose images lie 11.0 Å apart. There, at one mean-value k-point, away from Γ, VASP relaxed ten defect structures with PBEsol, and then, with r²SCAN, the best at each charge that the defect held. A relaxation stops, often at its first step in the second functional, once it is predicted to gain under 4 meV more in the first or 8 meV in the second, and that gain is counted. One that runs out of steps may have up to 50 meV left. The size correction (after Kumagai and Oba) uses a static permittivity of 30 to 51 by axis.", "Only the nearest neighbours are listed, so longer bonds may be left out."], "caution": "Some of these results are doubtful; see the notes after them.", "values": {"host_band_gap_eV": 2.16, "stable_charges": [1, 0], "further_charges_may_be_stable": true, "transition_levels": [{"charges": "+1/0", "above_valence_band_eV": null, "below_conduction_band_eV": null}]}, "structure": {"cell": {"a": 6.477, "c": 6.044}, "sites": [["Pd", "4a", 0, 0, 0], ["Ti", "4a", 0, 0, 0.4919], ["O", "8b", 0, 0.305, 0.5038], ["O", "8b", 0, 0.306, 0.99]], "relaxed_in": "r²SCAN", "starting_structure": "a calculated one from the Alexandria database"}, "ground_state": {"method": "r²SCAN", "program": "our DFT code", "energy_above_hull_meV_per_atom": 27, "magnetic_order": "none"}, "notes_on_the_results": {"notes": ["VASP then ran HSE06 on two of the defect's structures and on the perfect cell, with the atoms held. Those are the states that were stable in r²SCAN or might become so, with any other spin that lay lowest in PBEsol but that neither of the two could hold, and the hybrid hasn't tested any other charge. The valence-band top is the perfect cell's highest level, moved by r²SCAN's step from its k-point to the true top, and the gap of 2.2 eV is HSE06's by our DFT code.", "As the Fermi level rises through the gap, the defect's charge goes from +1 to 0. (+1/0) isn't settled: at a charge of 0, not every starting structure settled in the search for a distortion that traps its electron. It isn't known whether the defect can turn negative.", "Counting from the valence-band top, the study from r²SCAN's energies, in the same gap, has (+1/0) not settled.", "At a charge of +1, it has 6 O at 1.98 to 2.00 Å, where Ti had 6 O at 1.91 to 1.98 Å.", "In HSE06 some of the charge is in a band at a charge of 0, so that state is left out.", "Where Nb has a partly filled d or f shell, its levels are less sure, since its structures and spins come from semilocal functionals, and a hybrid too can misplace such a shell. At a charge of −1 the extra electrons spread widely from each of the search's usual starting structures that settled in PBEsol, whose conduction band lies too low. So four distorted starting structures were relaxed again at a k-point where that band lies 0.31 eV higher. None gave a settled structure with those electrons localised in the gap. A DX centre isn't ruled out.", "These further numbers aren't settled. A state at a charge of 0 isn't counted, since some of the charge is in a band. If it is counted, then by HSE06's own states, at +1 and 0, (+1/0) lies 0.21 eV below the conduction-band bottom. The energy of so spread an electron depends on the cell. At its one k-point, the perfect crystal's lowest empty level lies 0.02 eV above the conduction-band bottom, and the electron gains up to 0.13 eV by exchange with itself.", "The remaining notes are on the crystal's structure and ground state.", "In our tests on compounds of Rh, Ir, Pd, Pt or Au with oxygen or a halogen, so narrow a gap in r²SCAN was typically 45 to 65% narrower than HSE06's, which may itself be too wide."], "on_the_method": {"known_error": "Twenty donors' levels were 0.13 eV from measured ones on average, but the eight deeper than 0.1 eV were 0.3 off and the worst 1.2."}}, "run_times": {"this_property": ["Our DFT code, r²SCAN single point (12 atoms, 72 k-points): 9 s on 4 vCPUs (Intel Xeon).", "Our DFT code, HSE06 single point with band energies (12 atoms, 5×5×5 k-mesh, bands at 5 k-points): 54 s on 16 vCPUs (Intel Xeon).", "Our DFT code, r²SCAN single point with band energies (12 atoms, 192 k-points, bands at 4 k-points): 11 s on 4 vCPUs (Intel Xeon).", "Our DFT code, r²SCAN DFPT Γ-point phonons, permittivity and Born charges with their ground state (12 atoms, 192 k-points, further k-points of its own for the field's response): 56 s on 16 vCPUs (Intel Xeon).", "pydefect, finite-size charge corrections, 11 runs: 2 to 3 s each on 4 vCPUs, summing to 26 s.", "Its runs, timed or not, include those on the perfect crystal, and the semilocal search for the defect's structures."]}}